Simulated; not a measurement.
{"formula": "Y3RhIr2Al2Sn", "space_group": "Amm2", "property": "optical response and colour of a metal", "method": {"name": "r²SCAN", "program": "dft", "known_error": "In our tests on 21 metals, its reflectance near 633 nm missed the measured one by 4 percentage points in the median, but by 19 to 28 in copper, TiN and AuAl₂, and in an earlier test by 38 in VN."}, "notes": ["The spectrum is that of independent particles, without local fields or spin–orbit coupling. The free electrons' damping isn't calculated, but taken as 0.1 eV. The transitions between bands are smeared by 0.1 eV, and their lifetimes, which would smooth peaks and dips, are left out.", "A reflectance is a flat surface's at normal incidence, and the colour is that of its mirror reflection in daylight. They and ε are means over polarisations. The film is free-standing and has that mean ε, and the sunlight is AM1.5G. The sphere is far smaller than the wavelength, and a value for a range is a mean over photon energy. The dip is the lowest clear local minimum from 390 to 750 nm, and its place is only rough.", "The lowest plasmon is taken as the first energy at which ε₁ rises through zero with an ε₂ under 2, or under 5 if that zero is sharp. The strongest peak of energy loss can lie far higher. Over 8 eV ε₁ often grazes zero, so the plasmon can be many eV wide, and another zero could have counted. Its energy hasn't been tested against measurement."], "values": {"unscreened_plasma_energy_of_free_electrons_eV": 3.4, "least_unscreened_plasma_energy_over_polarisations_eV": 2.33, "polarisation_of_plasmon_and_onset": "along a", "lowest_plasmon_eV": 15.34, "interband_onset_eV": null, "reflectance_percent": {"450 nm": 53, "550 nm": 49, "633 nm": 48, "650 nm": 51}, "permittivity_at_633_nm": {"ε1": 2.3, "ε2": 13}, "dip_in_reflectance": {"wavelength_nm": 600, "reflectance_percent": 44}, "interband_ε2": {"0.5 eV": 72, "0.75 eV": 57, "1 eV": 35, "1.25 eV": 25, "1.5 eV": 23, "2 eV": 13, "3 eV": 16, "5 eV": 8.6}, "colour_CIELAB": {"L*": 75, "a*": -1, "b*": -5, "C*": 5}, "sunlight_absorbed_by_an_opaque_piece_percent": 42, "daylight_through_a_10_nm_film_percent": 25, "width_of_hyperbolic_range_eV": 0.0, "absorption_of_a_small_sphere_in_water_um2_per_um3": {"400 to 700 nm": 14, "700 to 1350 nm": 5.9}, "mean_interband_ε2_from_800_to_2500_nm": 40}, "structure": {"cell": {"a": 4.034, "b": 12.307, "c": 7.157}, "sites": [["Y", "2a", 0, 0, 0], ["Y", "4d", 0, 0.2074, 0.3804], ["Rh", "2a", 0, 0, 0.6038], ["Ir", "4e", 0.5, 0.1724, 0.0818], ["Al", "4e", 0.5, 0.1207, 0.7151], ["Sn", "2b", 0.5, 0, 0.3452]], "relaxed_in": "r²SCAN", "starting_structure": "a calculated one from the Open Quantum Materials Database"}, "ground_state": {"method": "r²SCAN", "program": "dft", "energy_above_hull_meV_per_atom": 76, "magnetic_order": "none"}, "notes_on_the_results": {"notes": ["The free electrons' plasma energy is 3.40 eV (4.8 along a, 2.3 along b and 2.5 along c). The plasmon is given for light polarised along a, where the crystal conducts best. That polarisation's ε₁ first rises through zero at 1.36 eV, but with an ε₂ of 10 that is too damped to count as a plasmon. The lowest zero that is sharp, or has little loss, is the plasmon at 15.34 eV.", "Up to 8 eV, the mean ε₂ of the transitions between bands has a local peak of 20 at 2.4 eV. For light polarised along a, the ε₂ of the transitions between bands is already over 1 at 0.3 eV, the lowest energy that is looked at, so no onset is given. A clear window, in which it stays under 1 just above the plasmon, is looked for only where the plasmon lies under 5 eV.", "At 633 nm, by axis, ε is 11 + 18i along a, −3.9 + 9.6i along b and 0.13 + 13i along c. Depending on the polarisation, it reflects 47% along a, 52% along b and 46% along c, a contrast of 6 points.", "Between 0.5 and 5 eV, a small sphere of it in water absorbs with its most prominent peak at 1.98 eV, where its cross-section for each volume is 15 μm² per μm³ and ε is −2.8 + 9.4i for the polarisation that absorbs most. By 5 eV that cross-section has risen further, to 60. The sphere's plasmon needs ε₁ near −3.5 and a small ε₂.", "From 1.36 eV to 2.03 eV, ε₁ is negative for one polarisation and positive for another, and that is the widest of several such stretches. But to count as hyperbolic it has to be larger in size than ε₂ in both, and no such range is 0.05 eV wide. Within that stretch it comes nearest at 1.84 eV, where ε is 10 + 15i along a, −10 + 13i along b and −3.5 + 13i along c."]}, "run_times": {"this_property": ["r²SCAN single point with independent-particle optics (9 atoms, 324 k-points, 137 bands, k·p interpolation between the k-points): 2.0 min on 4 vCPUs (AMD EPYC)."]}}